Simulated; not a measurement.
{"film": "amorphous InGaZnO₄", "defect": "one added H", "method": "Plane-wave PAW DFT in VASP 6.6.1, with the potentials In_d, Ga_d_GW, Zn, O and H, at 450 eV, in a periodic amorphous cell of about 72 metal atoms, made self-consistent at the one k-point (¼, ¼, ¼). Each run begins with a rough one in PBEsol, which in a charged cell gives a BRMIX warning, as it starts from neutral atoms. Every run is a single point at a structure that r²SCAN relaxed in our DFT code, in a cell that a learned potential had quenched. A defect's structure is a minimum from a search about one site. It needn't be the lowest there, nor its charge the stable one. The cell has one defect for about 100 O, and a uniform background cancels any charge. Its O are matched to the perfect film's by the least movement, which also names any vacant site, and a distance from the defect is from the nearest of that site and its H. The O K edge is the absorption of X-rays by one O's 1s electron, in the dipole approximation, as the mean of three polarisations. The cell is made self-consistent, without spin, with a whole 1s electron or half of one taken from that O and from the cell, in the meta-GGA r²SCAN or LAK. With that density held, the empty levels are found at four special k-points. A line's energy is its level, plus the cost in total energy of the whole hole in the same functional, plus one constant for each method, which puts crystalline ZnO's highest peak at 537.6 eV, the median of seven published spectra, which span 1.1 eV. Lines are Gaussians, 1 eV wide at half height, and there are no vibrations or excitations of a second electron. Everything is for 528 to 548 eV. The edge is where the cross-section first reaches 0.25 Mb, the mean energy is weighted by it, and a peak is a maximum that stands out by 3% of the highest. An initial-state shift is the depth of r²SCAN's 1s level with no hole, less the mean in the perfect cell. For that, the levels of the half of the atoms that lie furthest from the defect are aligned with the perfect cell's. The O is the hydroxyl's, or at a vacancy the one within 4 Å whose level the vacancy changes most, up or down. It's compared with the O at the same site of the perfect film. A film's spectrum would be the mean over all its O. The initial-state shifts aren't corrected for the charged defect's periodic images or background. In, Ga and Zn count as bonded to O within 2.65, 2.35 and 2.5 Å, and to H within 2.45, 2.2 and 2.25, and H to O within 1.3.", "film's_making": "The film is modelled by 8 cubic, periodic and stoichiometric cells of 168 atoms, with no surface and no hydrogen of their own. A learned potential cooled each from a melt, at 10 K/ps from 1,900 to 700 K, at no pressure. r²SCAN relaxed the cells to zero pressure, though a cube keeps a shear stress of about 1 GPa, and aged them: it put a vacancy (neutral, and +2) or a proton at each O, or a hydride beside each metal atom, relaxed, undid that and relaxed again, and kept any form that was over 0.04 eV lower with no O–O or metal–metal bond. A wider search can still find lower ones. A sputtered or ALD film isn't made so, and its structure may differ.", "known_errors": "At three sites in r²SCAN with a whole hole, a 3×3×3 mesh in place of the four k-points changed the cross-section by 1% on average, and moved the edge and peaks by at most 0.1 eV, though a faint peak can come or go. No larger cell was tried, and no second code has repeated a spectrum.", "lab_check": "Six measured peaks of crystalline β-Ga₂O₃, In₂O₃ and Mg(OH)₂ were compared with our nearest ones. On the scale that we had fixed beforehand, from the highest peaks of ZnO and MgO, r²SCAN's with a whole hole were 1.0 eV off on average, or 30% of the peaks' spacing, which misses our bar of 15%. That matched different peaks of MgO, so after seeing the spectra we set the scale here on ZnO alone. On it the miss is 0.5 eV (15%) with a whole hole in either functional, which is no fresh test. Half a hole does as well on the oxides, but gives no separate first peak in the hydroxide. The heights weren't checked, and we found no measured spectrum of a film like these or of a defect.", "series": "O K edges: added H atoms in amorphous InGaZnO₄", "cell": {"name": "cell 5, site 96, from a later search", "atoms_with_no_defect": "In24 Ga24 Zn24 O96", "side_Å": 12.84, "film's_density_g/cm³": 5.84}, "charge": "+1", "hydrogen_is": "a hydroxyl", "atoms_within_4_Å_of_the_defect_or_described_below,_by_their_numbers_in_this_cell,_xyz_in_Å": "H 168: 0.00 0.00 0.00; O 126: -0.42 0.79 -0.39; O 165: 0.55 -1.64 0.32; Ga 27: 0.51 -1.69 -1.54; In 7: 0.50 2.38 0.53; Zn 62: -1.22 -1.94 1.07; O 96: 1.84 -0.38 -1.83; O 163: 2.13 0.98 1.34; O 75: -1.15 -1.31 -2.18; In 17: -1.50 0.85 -2.21; O 118: -2.51 -0.69 1.78; O 114: -1.21 2.28 1.83; O 158: 2.16 2.40 -0.98; In 18: 3.34 0.46 -0.31; Ga 43: 1.95 1.42 -2.57; Ga 47: -2.64 1.19 2.04; O 148: -3.29 0.77 -1.07; O 104: 0.22 1.75 -3.11; In 14: 1.60 -3.16 1.30; O 141: -1.96 -3.40 0.00; O 112: 3.64 -1.35 0.70; O 83: -0.41 -3.10 2.44", "about_this_form": ["The film doesn't go back once this defect is undone, so its changes include a lasting rearrangement."], "O": "atom 126", "is": "a hydroxyl's O", "neighbours_(and_how_many_O_each_metal_has)": "In at 2.05 Å (6 O), In at 2.12 Å (6 O); H at 0.978 Å", "from_the_defect_Å": 0.98, "in_the_perfect_film": "Ga at 1.85 Å (4 O), In at 2.06 Å (5 O), In at 2.13 Å (6 O)", "moved_from_there_Å": 0.34, "initial-state_shift_in_r²SCAN_eV": -0.13, "of_which_the_change_from_the_perfect_film_eV": 0.02, "absorption_in_the_perfect_film": {"cross-section_in_Mb_at_every_0.5_eV_from_528_eV": {"r²SCAN, whole hole": "0.00 0.00 0.00 0.00 0.00 0.01 0.05 0.13 0.27 0.48 0.72 0.98 0.99 0.85 0.74 0.67 0.68 0.75 0.79 0.77 0.73 0.69 0.64 0.61 0.60 0.58 0.54 0.50 0.47 0.43 0.39 0.38 0.35 0.32 0.33 0.34 0.32 0.28 0.28 0.33 0.36", "r²SCAN, half a hole": "0.00 0.00 0.00 0.00 0.01 0.04 0.09 0.17 0.27 0.39 0.61 0.88 1.00 0.97 0.82 0.72 0.77 0.84 0.84 0.86 0.91 0.91 0.84 0.79 0.78 0.75 0.69 0.64 0.60 0.54 0.51 0.46 0.40 0.39 0.40 0.40 0.36 0.33 0.37 0.39 0.37", "LAK, whole hole": "0.00 0.00 0.00 0.00 0.00 0.02 0.05 0.13 0.28 0.47 0.72 0.98 0.97 0.83 0.73 0.66 0.66 0.70 0.76 0.76 0.71 0.67 0.62 0.59 0.58 0.56 0.53 0.50 0.46 0.42 0.38 0.37 0.33 0.30 0.31 0.32 0.31 0.28 0.28 0.34 0.36"}, "peaks_in_eV_(and_Mb)": {"r²SCAN, whole hole": "533.7 (1.02), 537.1 (0.79)", "r²SCAN, half a hole": "534.1 (1.01), 538.2 (0.92)", "LAK, whole hole": "533.7 (1.01), 537.2 (0.76)"}, "edge_eV": {"r²SCAN, whole hole": 531.93, "r²SCAN, half a hole": 531.89, "LAK, whole hole": 531.92}, "mean_energy_eV": {"r²SCAN, whole hole": 538.51, "r²SCAN, half a hole": 538.81, "LAK, whole hole": 538.49}}, "absorption_with_the_defect": {"cross-section_in_Mb_at_every_0.5_eV_from_528_eV": {"r²SCAN, whole hole": "0.00 0.00 0.00 0.00 0.00 0.00 0.00 0.01 0.03 0.09 0.18 0.29 0.46 0.61 0.69 0.75 0.75 0.71 0.72 0.85 0.96 1.07 1.18 1.23 1.23 1.02 0.84 0.72 0.60 0.51 0.46 0.39 0.33 0.32 0.32 0.31 0.29 0.28 0.27 0.27 0.29", "r²SCAN, half a hole": "0.00 0.00 0.00 0.00 0.00 0.00 0.01 0.03 0.06 0.11 0.17 0.26 0.42 0.55 0.62 0.63 0.56 0.49 0.46 0.53 0.65 0.82 0.94 1.21 1.52 1.53 1.37 1.16 1.02 0.90 0.71 0.56 0.48 0.45 0.43 0.40 0.37 0.35 0.34 0.34 0.35", "LAK, whole hole": "0.00 0.00 0.00 0.00 0.00 0.00 0.00 0.01 0.03 0.08 0.16 0.26 0.41 0.58 0.69 0.77 0.79 0.74 0.72 0.84 0.95 1.04 1.14 1.15 1.19 1.03 0.84 0.73 0.61 0.50 0.45 0.40 0.34 0.32 0.31 0.30 0.29 0.27 0.27 0.27 0.29"}, "peaks_in_eV_(and_Mb)": {"r²SCAN, whole hole": "535.8 (0.76), 539.8 (1.25)", "r²SCAN, half a hole": "535.3 (0.63), 540.2 (1.55)", "LAK, whole hole": "535.8 (0.79), 539.9 (1.19)"}, "edge_eV": {"r²SCAN, whole hole": 533.33, "r²SCAN, half a hole": 533.45, "LAK, whole hole": 533.46}, "mean_energy_eV": {"r²SCAN, whole hole": 539.49, "r²SCAN, half a hole": 540.24, "LAK, whole hole": 539.51}}, "change_from_the_perfect_film_eV": {"edge": {"r²SCAN, whole hole": 1.4, "r²SCAN, half a hole": 1.56, "LAK, whole hole": 1.54}, "mean energy": {"r²SCAN, whole hole": 0.97, "r²SCAN, half a hole": 1.43, "LAK, whole hole": 1.02}}, "run_times": ["r²SCAN ground state, with core levels and field gradients, in VASP, 2 runs (168 to 169 atoms): 502 to 756 s each on 16 vCPUs (AMD EPYC).", "r²SCAN single point with a core hole, and its absorption at that density, in VASP, 2 runs (168 to 169 atoms): 2,262 to 2,453 s each on 16 vCPUs (AMD EPYC, Intel Xeon).", "r²SCAN single point with half a core hole, and its absorption at that density, in VASP, 2 runs (168 to 169 atoms): 2,342 to 2,760 s each on 16 vCPUs (AMD EPYC).", "LAK single point with a core hole, and its absorption at that density, in VASP, 2 runs (168 to 169 atoms): 2,220 to 2,747 s each on 16 vCPUs (AMD EPYC, Intel Xeon).", "LAK ground state, with core levels and field gradients, in VASP, 2 runs (168 to 169 atoms): 606 to 643 s each on 16 vCPUs (AMD EPYC, Intel Xeon)."]}